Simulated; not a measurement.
{"formula": "MnSc2HfS6", "space_group": "R3", "property": "phonon spectrum", "method": {"name": "harmonic phonons by finite displacements in r²SCAN", "program": "The DFT code for the forces and phonopy 4.13 for the interpolation, with our own scripts for the force constants and sums", "known_error": "In our tests of r²SCAN on magnetic insulators, mostly with a U, the highest optical frequency at Γ, without any longitudinal shift, was typically 1% from the measured one and at worst 35% (17 crystals), and the entropy, which lacks the spins' part, up to 22% too low (4)."}, "notes": ["The force constants are from frozen waves at 4 distinct wavevectors, on a superlattice that is at least 12 Å across.", "The LO–TO splitting is from Born charges and ε∞ found by perturbation theory with PBEsol+U, on the crystal as relaxed in PBEsol+U, with a U of 3.9 eV on Mn, so the longitudinal modes and the highest frequency are less sure than the rest.", "The optical frequencies at Γ are without the shift of the longitudinal modes.", "The sums over the modes are given whether or not the crystal survives to each temperature, and leave out anharmonicity, thermal expansion and the spins' part.", "An instability between the calculated wavevectors could be missed, as could a weak one to a uniform strain.", "The Debye temperature is that of a Debye spectrum with the same mean frequency, and can lie far from the usual one, which rests on the sound waves.", "The dispersion's lines are in the reciprocal axes of the conventional cell, and run from Γ up to the wave that doubles the primitive cell. A point with * is interpolated, which is least sure for the lowest branches, and can make a real mode imaginary. At ζ = 0 the longitudinal modes have their shift for that direction.", "Wavevectors q are in the reciprocal axes of the conventional cell.", "The values leave out spin–orbit coupling.", "The remaining notes are on the crystal's structure and ground state.", "r²SCAN can choose the wrong magnetic order, or give one to a crystal that really has none."], "caution": "The crystal's structure or ground state is in some doubt; see the notes after the results.", "structure": {"cell": {"a": 6.414, "c": 17.565}, "sites": [["Mn", "3a", 0, 0, 0], ["Sc", "3a", 0, 0, 0.1947], ["Sc", "3a", 0, 0, 0.6974], ["Hf", "3a", 0, 0, 0.5062], ["S", "9b", -0.0024, 0.3073, 0.6007], ["S", "9b", 0.0095, 0.6916, 0.1005]], "relaxed_in": "r²SCAN", "starting_structure": "a calculated one from the Alexandria database"}, "values": {"has_imaginary_modes": false, "highest_frequency_cm-1": 383, "optical_frequencies_at_gamma_cm-1": [97, 104, 104, 119, 135, 135, 144, 144, 167, 176, 176, 191, 237, 237, 242, 242, 244, 258, 258, 282, 285, 291, 291, 321, 321, 332, 358], "highest_longitudinal_frequency_at_gamma_cm-1": 376, "frequencies_at_zone_boundary_cm-1": {"q = (1/2, 0, 1/2)": [62, 66, 79, 86, 94, 104, 134, 139, 147, 163, 167, 174, 186, 190, 197, 204, 207, 214, 240, 261, 264, 266, 274, 289, 296, 303, 327, 343, 358, 368], "q = (0, 1/2, 1)": [63, 68, 79, 94, 102, 110, 114, 130, 136, 143, 156, 164, 181, 183, 189, 223, 232, 238, 247, 253, 269, 274, 279, 289, 299, 305, 318, 333, 340, 366], "q = (0, 0, 3/2)": [64, 64, 92, 93, 93, 108, 137, 137, 146, 163, 163, 174, 195, 195, 197, 202, 202, 222, 238, 238, 262, 262, 290, 304, 304, 313, 313, 330, 361, 383]}, "dispersion_cm-1": {"(ζ, 0, 0)": {"ζ = 0": [0, 0, 0, 97, 104, 107, 119, 135, 136, 144, 145, 167, 176, 191, 192, 237, 238, 242, 244, 245, 258, 282, 285, 287, 291, 317, 321, 332, 358, 371], "ζ = 3/4*": [61, 65, 84, 95, 98, 110, 119, 137, 142, 152, 168, 171, 179, 191, 199, 207, 211, 234, 240, 256, 264, 266, 284, 292, 300, 304, 321, 335, 356, 372], "ζ = 3/2": [63, 68, 79, 94, 102, 110, 114, 130, 136, 143, 156, 164, 181, 183, 189, 223, 232, 238, 247, 253, 269, 274, 279, 289, 299, 305, 318, 333, 340, 366]}, "(ζ, ζ, 0)": {"ζ = 0": [0, 0, 0, 97, 104, 107, 119, 135, 136, 144, 145, 167, 176, 191, 192, 237, 238, 242, 244, 245, 258, 282, 285, 287, 291, 317, 321, 332, 358, 371], "ζ = 1/3*": [67, 74, 77, 88, 93, 105, 120, 138, 148, 150, 156, 174, 181, 189, 195, 208, 220, 233, 239, 255, 267, 273, 276, 287, 292, 302, 327, 340, 348, 367], "ζ = 1/2": [63, 68, 79, 94, 102, 110, 114, 130, 136, 143, 156, 164, 181, 183, 189, 223, 232, 238, 247, 253, 269, 274, 279, 289, 299, 305, 318, 333, 340, 366]}, "(0, 0, ζ)": {"ζ = 0": [0, 0, 0, 97, 104, 104, 128, 135, 135, 144, 144, 176, 176, 181, 194, 237, 237, 242, 242, 258, 258, 271, 285, 291, 291, 321, 321, 331, 350, 376], "ζ = 3/4*": [44, 45, 74, 96, 101, 106, 126, 129, 139, 153, 160, 178, 180, 180, 192, 223, 227, 237, 244, 250, 256, 265, 287, 295, 297, 316, 320, 331, 357, 379], "ζ = 3/2": [64, 64, 92, 93, 93, 108, 137, 137, 146, 163, 163, 174, 195, 195, 197, 202, 202, 222, 238, 238, 262, 262, 290, 304, 304, 313, 313, 330, 361, 383]}}, "density_of_states": {"bin_width_cm-1": 20, "percent_of_modes": [0, 0, 2, 6, 7, 5, 6, 8, 6, 8, 4, 7, 6, 9, 7, 5, 5, 4, 3, 0]}, "mean_frequency_cm-1": 206, "mean_frequency_by_element_cm-1": {"Mn": 131, "Sc": 205, "Hf": 109, "S": 236}, "debye_temperature_of_the_mean_frequency_K": 396, "widest_gap_cm-1": 0, "zero_point_energy_meV_per_atom": 38.4, "vibrational_free_energy_meV_per_atom": {"50 K": 38, "100 K": 35, "200 K": 20, "298 K": -6, "600 K": -125, "1000 K": -343}, "vibrational_entropy_J_per_K_mol_atoms": {"50 K": 2.4, "100 K": 8.6, "200 K": 20.5, "298 K": 29.1, "600 K": 45.7, "1000 K": 58.2}, "isochoric_heat_capacity_J_per_K_mol_atoms": {"50 K": 5.2, "100 K": 13.1, "200 K": 20.4, "298 K": 22.7, "600 K": 24.4, "1000 K": 24.7}, "isochoric_specific_heat_at_298_K_J_per_g_K": 0.44, "mean_on_site_force_constant_N_per_m": {"Mn": 65, "Sc": 127, "Hf": 174, "S": 117}, "rms_displacement_along_one_axis_at_298_K_Å": {"Mn": 0.108, "Sc": 0.09, "Hf": 0.084, "S": 0.091}, "rms_displacement_along_one_axis_at_0_K_Å": {"Mn": 0.052, "Sc": 0.047, "Hf": 0.034, "S": 0.052}, "rms_displacement_by_axis_at_298_K_Å": {"Mn": {"c": 0.112, "perpendicular to c": 0.106}, "Sc": {"c": 0.089, "perpendicular to c": 0.09}, "Hf": {"c": 0.082, "perpendicular to c": 0.085}, "S": {"c": 0.094, "perpendicular to c": 0.09}}}, "ground_state": {"method": "r²SCAN", "program": "dft", "energy_above_hull_meV_per_atom": 57, "magnetic_order": "antiferromagnetic"}, "notes_on_the_results": {"notes": ["The zone's boundary is listed only where a wave doubles the cell. The softest mode there has 66% of its kinetic energy on Hf, 18% on S and 13% on Sc, and moves the atoms mostly perpendicular to c. Hf moves furthest.", "The spectrum has no gap wider than 6 cm⁻¹.", "The forces are those of its calculated antiferromagnetic order at 0 K.", "The remaining notes are on the crystal's structure and ground state.", "Without a U, the gap in r²SCAN of a compound with moments on an open d shell can be several times too narrow."]}, "run_times": {"this_property": ["r²SCAN single point, 93 runs (spin-polarised): from 15 s (20 atoms, 64 k-points) to 54 s (40 atoms, 32 k-points) on 16 vCPUs (AMD EPYC), summing to 58 min.", "PBEsol+U single point (20 atoms, 32 k-points, spin-polarised): 16 s on 4 vCPUs (AMD EPYC).", "PBEsol+U single point (20 atoms, 108 k-points, spin-polarised): 13 s on 16 vCPUs (AMD EPYC).", "PBEsol+U relaxation (20 atoms, 32 k-points, spin-polarised, 6 steps): 18 s on 16 vCPUs (AMD EPYC).", "PBEsol+U single point with band energies, 3 runs (20 atoms, 108 k-points, spin-polarised): from 16 s (bands at 27 k-points) to 32 s (bands at 50 k-points) on 16 vCPUs (AMD EPYC), summing to 78 s.", "PBEsol+U DFPT permittivity and Born charges with their ground state (20 atoms, 49 k-points, further k-points of its own for the field's response, spin-polarised): 77 s on 16 vCPUs (AMD EPYC).", "phonopy, phonon spectrum and thermal properties from given force constants (10 atoms): 4 s on 4 vCPUs (AMD EPYC).", "phonopy, phonon density of states from given force constants (10 atoms): 3 s on 4 vCPUs (AMD EPYC).", "phonopy, phonon dispersion from given force constants (10 atoms): 1 s on 4 vCPUs (AMD EPYC).", "Together these used 16 vCPU-hours."]}}